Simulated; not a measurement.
{"formula": "Rb2KThF8", "space_group": "I-4m2", "property": "magnetic ground state among collinear orders", "method": {"name": "r²SCAN", "program": "dft", "known_error": "On insulators without a U in our tests, it told rightly whether a magnet has a net moment or is an antiferromagnet in 124 of 135, missed measured ordered moments by 0.4 μB on average, and gave an order to 9 of 22 that really have none. Its competing phases and elements may have used any of our builds. Put on one zero, their energies agreed within 0.13 meV per atom in nine of ten, but about one magnetic run in fifty ended in another state."}, "notes": ["The moments are spins alone, and a site's is that within a sphere whose radius is about 0.4 of its atom's shortest bond.", "The values with spin–orbit coupling rest on a further run, with no atom moved and the spins started along c. All the others leave it out.", "By the formula's charges, its anions' p bands have holes, which r²SCAN tends to spread too far. A real crystal would probably trap those, on single anions or between two, and so have a wider gap."], "caution": "Some of these results are doubtful; see the notes after them.", "values": {"magnetic_order": "ferromagnetic", "kind_of_order_is_decided_in_this_method": false, "net_moment_μB_per_formula_unit": 1.0, "magnetisation_T": 0.049, "site_moments_μB": {"F": 0.13}, "with_spin_orbit": {"net_spin_moment_μB_per_formula_unit": 0.99}, "without_it_on_the_same_k_points": {"net_spin_moment_μB_per_formula_unit": 1.0}, "list_of_orders": [{"order": "parallel spins", "energy_meV_per_magnetic_atom": 0}, {"order": "no moments", "energy_meV_per_magnetic_atom": 13.8}]}, "structure": {"cell": {"a": 6.288, "c": 11.934}, "sites": [["Rb", "2a", 0, 0, 0], ["Rb", "2c", 0, 0.5, 0.25], ["K", "2b", 0, 0, 0.5], ["Th", "2d", 0, 0.5, 0.75], ["F", "16j", 0.2113, 0.2797, 0.6387]], "relaxed_in": "r²SCAN", "starting_structure": "a calculated one from the Alexandria database"}, "ground_state": {"method": "r²SCAN", "program": "dft", "energy_above_hull_meV_per_atom": 74}, "notes_on_the_results": {"notes": ["By their coarse meshes of k-points, the list's energies can be several meV off.", "The magnetic order is undecided, since a rougher run with opposed spins, which are slight within the atomic spheres, ended near or below parallel spins and wasn't followed up. The values are for the lowest of the other states.", "No state is clearly lower than this one, of those found from seven collinear starts. The list's distances and energies, per F, are from rougher runs with fewer k-points, on the structure relaxed from parallel spins. With the two compared states relaxed and with the full k-points, the best other state lies 12.7 meV per F higher. One rougher run, whose opposed spins are slight within the atomic spheres, ended 0.4 meV per F above parallel spins, and isn't counted among the other states. So parallel spins may lead by less or not at all."]}}